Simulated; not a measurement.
{"formula": "SrIr2Al3", "space_group": "Cmcm", "property": "orbital make-up of the electronic states", "method": {"name": "r²SCAN, with Löwdin's projections of the states", "program": "our DFT code", "known_error": "In our tests on 61 crystals, our DFT code and VASP agreed within 0.05 eV on a centre and 1 point on a share nine times in ten, but another choice of orbitals often changes a share by 10 to 60% of itself, and typically moves a centre by 0.1 eV, or by 0.3 for an early metal's d and 0.7 for a metal's p."}, "notes": ["Our DFT code projects the states on free atoms' orbitals, made orthogonal by Löwdin's method, and our own script averages over energy, so counts and shares are approximate.", "A shell's centre is the mean energy of the middle 80% of its filled states, over all its element's atoms, and its marks are the means around their 10% and 90% points. Its count includes its share of the bonds, so a formally empty shell has one too.", "Energies are from the Fermi level, and states are counted down to −12 eV, or −17 for Al 3p. A shell may have gaps between its marks, so its centre is a mean and needn't be a level. Weight in a distant band can pull a mark far out, and the centre too.", "Densities of states are of both spins, and are converged to about 5%, except beside narrow peaks and in dips. Those at the Fermi level are averaged over about 0.1 eV, so beside a steep edge they take in its tail.", "The rest of the states lies in shells that aren't named, such as most elements' outer s, or in no orbital, as between the atoms. Most metals' empty p shells aren't projected on, so their neighbours' counts and shares take in part of that weight.", "The empty d shell of Sr is projected on for the shares, and not for the counts.", "The d shell of Sr is wide enough to take in part of the neighbours' states, so its weight at the Fermi level can be too high.", "These states are calculated without spin–orbit coupling, which would split Ir 5d."], "structure": {"cell": {"a": 10.333, "b": 7.848, "c": 5.616}, "sites": [["Sr", "4c", 0, 0.1532, 0.25], ["Ir", "8e", 0.3022, 0, 0], ["Al", "4c", 0, 0.5606, 0.25], ["Al", "8g", 0.1997, 0.7763, 0.25]], "relaxed_in": "r²SCAN", "starting_structure": "a calculated one from the Alexandria database"}, "values": {"filled_shells": {"Ir 5d": {"electrons_per_atom": 8.3, "centre_eV": -2.99, "lower_mark_eV": -5.2, "upper_mark_eV": -1.1}, "Al 3p": {"electrons_per_atom": 2.3, "centre_eV": -3.39, "lower_mark_eV": -7.0, "upper_mark_eV": -0.6}}, "states_at_the_fermi_level_per_eV_per_atom": 0.37, "mean_states_per_eV_per_atom_in_ranges_from_the_fermi_level": {"−1.5 to 0 eV": 0.56, "−0.3 to 0 eV": 0.39, "0 to 0.3 eV": 0.35, "0 to 1.5 eV": 0.34}, "shares_at_the_fermi_level_percent": {"Al 3p": 34, "Ir 5d": 33, "Sr 4d": 19, "the rest": 13}, "states_at_the_fermi_level_per_eV_per_atom_of_its_element": {"Sr 4d": 0.43, "Ir 5d": 0.37, "Al 3p": 0.26}}, "ground_state": {"method": "r²SCAN", "program": "our DFT code", "energy_above_hull_meV_per_atom": 4, "magnetic_order": "none"}, "notes_on_the_results": {"notes": ["Within 1.5 eV of the Fermi level the density of states, per eV and atom and averaged over about 0.1 eV, is highest (0.92) at −1.25 eV. Within 1.5 eV of the Fermi level it is lowest (0.25) at +1.20 eV."]}, "run_times": {"this_property": ["Our DFT code, r²SCAN single point with density of states, 2 runs (12 atoms, 252 k-points, 1,452-point k-mesh for the density of states): 24 to 26 s each on 16 vCPUs (AMD EPYC).", "Of these, the runs added for the analysis of the shells (methods run: r²SCAN) used 6.9 vCPU-minutes.", "Of these, the runs added for the analysis of the Fermi level (methods run: r²SCAN) used 6.4 vCPU-minutes.", "A calculation may also rest on runs that weren't added for it."]}}